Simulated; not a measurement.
{"material": "amorphous P₁₂Te₈₈", "family": "selector and phase-change alloys", "design": {"base": "Te", "second": "P", "second_percent": 12, "third": null, "third_percent": 0, "fourth": null, "fourth_percent": 0}, "nominal_atomic_percent": {"P": 12.0, "Te": 88.0}, "method": "One cell of this glass, which learned potentials quenched from the melt and DFT then relaxed. One cell's values scatter about the glass's. The melts were cooled under a load, which was chosen to bring six trial glasses near their measured densities. So fast a quench leaves more disorder than a real glass has, and the composition may really crystallise or unmix. VASP then calculated the cells in r²SCAN+rVV10 at one k-point, without spin. A cell counts as relaxed if no force is over 0.15 eV/Å. A learned potential proposes how the ions follow a strain or a field, and directions in which it slides are pinned. That can leave one cell's modulus a fifth too high. The moduli are Voigt's averages, an upper bound. Neighbours are counted within 0.4 Å of the sum of their covalent radii but not across four-membered rings, and their means are over the atoms. The mean bond length averages each kind of bond's median. The formation energy is from the elements' crystals and molecules, whose runs had their own cutoff and k-meshes, with no correction. The electrons' responses are plain r²SCAN's. The spectrum is of independent electrons on a finer mesh, with the empty bands raised by HSE06's shift. Tauc's line is fitted where α is 100,000 to 400,000 per cm. The index is at 1550 nm, from that spectrum alone. The index leaves out the defects' absorption, below the Tauc gap or under 0.25 eV in r²SCAN. A nearly gapless cell's index can be a fifth from the others'.", "check_against_measurements": {"summary": "Against measurements on chalcogenide films and glasses, this method's mean error, and its root-mean-square error in a change, were: density 3% low and 4% (32 cases, and 1 with no value); Young's modulus 14% low and 20% (32 cases); index 7% high and 11% (18 cases); dielectric constant κ 4% high and 24% (8 cases, and 2 with no value); Tauc gap 22% low and 29% (27 cases). Over amorphous materials of all sorts, they were 1% high and 2% for 50 bond lengths, and 1% high and 13% for 53 coordination numbers. Between like materials the Tauc gap did no better than predicting no change. There were too few cases to judge dielectric constant κ. No formation energy or thermal conductivity was compared.", "properties": {"density": {"bar": "met", "least_change_taken_as_resolved": "10%"}, "Young's modulus": {"bar": "missed, with an error in a change of 20%, against a bar of 13% and 44% for predicting no change", "least_change_taken_as_resolved": "22%"}, "refractive index": {"bar": "missed, with an error in a change of 11%, against a bar of 3.5% and 22% for predicting no change", "least_change_taken_as_resolved": "13%"}, "mean bond length": {"bar": "missed, with an error in a change of 2.7% among films, against a bar of 2% and 22% for predicting no change", "least_change_taken_as_resolved": "4%"}, "mean coordination number": {"bar": "missed, with an error in a change of 13% (15% among films), against a bar of 10% and 69% for predicting no change", "least_change_taken_as_resolved": "17%"}}, "failed": {"Tauc gap, between like materials": "an error in a change of 29%, against a bar of 9% and 24% for predicting no change"}}, "atoms_in_the_cell": {"P": 12, "Te": 88}, "density_g_per_cm3": 5.473, "youngs_modulus_gpa": 20.516, "mean_coordination": 2.24, "mean_bond_length_angstrom": 2.736, "formation_energy_ev_per_atom": 0.139, "refractive_index": 4.902, "tauc_gap_ev": 0.608, "bulk_modulus_gpa": 16.107, "shear_modulus_gpa": 7.966, "hse06_gap_between_levels_at_gamma_ev": 0.69, "failures": ["It gave no response to a field. The electrons didn't reach self-consistency."], "structure_from_the_learned_potential": {"cubic_cell_side_angstrom": 15.023, "positions_angstrom": {"P": [[15.012, 1.247, 0.731], [12.016, 10.472, 1.233], [12.569, 0.393, 9.409], [13.782, 1.942, 6.537], [12.544, 0.238, 2.788], [13.814, 13.635, 9.817], [12.279, 0.453, 7.209], [12.337, 11.296, 3.308], [13.484, 1.687, 14.202], [11.653, 9.375, 4.245], [11.704, 8.479, 2.178], [13.802, 2.054, 2.407]], "Te": [[13.925, 13.847, 12.343], [2.673, 10.423, 13.396], [8.674, 7.969, 6.505], [0.247, 0.577, 5.028], [2.387, 2.227, 6.428], [12.891, 8.06, 11.083], [7.504, 9.859, 14.107], [8.276, 3.776, 3.389], [11.089, 4.51, 6.401], [14.161, 5.114, 11.884], [5.895, 9.678, 11.794], [15.017, 8.321, 4.405], [13.246, 13.414, 6.172], [1.857, 11.622, 9.905], [8.684, 13.203, 13.246], [4.365, 3.398, 8.351], [4.239, 13.681, 7.349], [10.448, 13.961, 9.719], [4.182, 13.285, 11.698], [10.826, 5.4, 10.53], [6.563, 12.056, 7.748], [8.358, 0.314, 7.692], [2.687, 4.158, 10.5], [3.598, 0.643, 0.284], [14.952, 5.202, 5.308], [7.371, 4.15, 5.937], [1.864, 8.415, 11.546], [14.983, 13.789, 0.881], [9.697, 1.931, 0.41], [6.48, 11.947, 2.807], [4.113, 6.663, 14.992], [4.806, 11.122, 0.747], [13.928, 7.459, 1.82], [7.614, 12.397, 10.649], [9.238, 10.032, 4.032], [3.982, 2.659, 4.034], [2.962, 9.699, 2.362], [0.879, 10.285, 0.454], [6.312, 5.234, 1.939], [5.264, 6.943, 11.86], [8.607, 9.721, 8.798], [5.074, 7.241, 8.191], [3.622, 3.59, 14.828], [11.234, 7.141, 7.365], [1.051, 14.476, 9.096], [0.04, 2.507, 12.362], [4.38, 0.494, 9.972], [9.811, 9.454, 12.504], [4.551, 9.967, 8.465], [14.897, 10.526, 8.27], [1.699, 6.444, 8.591], [7.128, 0.734, 10.436], [5.38, 14.418, 3.465], [14.787, 11.108, 3.735], [9.667, 11.267, 1.433], [12.803, 3.625, 0.649], [14.103, 5.574, 8.013], [11.344, 10.186, 8.753], [2.059, 14.056, 13.633], [4.11, 6.803, 5.571], [9.854, 3.201, 9.099], [7.269, 0.891, 1.361], [6.126, 14.591, 14.172], [10.016, 0.402, 12.13], [6.213, 1.691, 6.331], [14.115, 10.217, 12.25], [11.905, 11.886, 12.718], [1.934, 3.766, 2.498], [7.452, 7.677, 2.767], [0.169, 2.172, 8.646], [8.399, 4.755, 14.399], [3.178, 11.788, 5.501], [10.672, 3.925, 12.928], [1.366, 6.254, 13.254], [11.362, 14.683, 0.675], [2.531, 6.554, 2.307], [10.907, 1.503, 4.222], [9.954, 6.648, 1.008], [1.567, 8.85, 6.919], [11.41, 7.494, 13.704], [7.353, 3.748, 10.457], [9.293, 14.406, 4.854], [12.473, 5.225, 4.051], [7.939, 6.548, 10.973], [2.741, 13.574, 3.434], [4.842, 3.537, 12.29], [10.745, 12.226, 6.79], [5.435, 8.935, 4.436]]}}, "structure_relaxed_by_dft": {"cubic_cell_side_angstrom": 15.212, "positions_angstrom": {"P": [[0.114, 1.319, 1.172], [12.309, 10.876, 1.29], [12.635, 0.429, 9.576], [14.045, 1.962, 6.777], [12.693, 0.092, 2.903], [13.935, 13.917, 9.951], [12.478, 0.473, 7.363], [12.618, 11.597, 3.398], [13.763, 1.833, 14.929], [11.805, 9.681, 4.197], [11.838, 8.85, 2.109], [13.933, 1.936, 2.805]], "Te": [[13.825, 13.94, 12.488], [2.795, 10.507, 13.407], [8.639, 8.148, 6.294], [0.478, 0.545, 5.452], [2.395, 2.459, 6.272], [13.312, 8.014, 10.8], [7.38, 9.972, 14.161], [8.319, 3.883, 3.553], [11.144, 4.494, 6.409], [14.309, 5.32, 12.21], [5.943, 10.01, 11.485], [15.161, 8.424, 4.356], [13.556, 13.575, 6.492], [1.157, 11.34, 10.353], [8.838, 13.037, 13.229], [4.493, 4.224, 8.944], [3.715, 13.728, 7.679], [10.654, 14.054, 9.755], [4.056, 13.806, 11.879], [11.347, 5.052, 10.796], [6.262, 12.509, 7.826], [8.369, 0.223, 7.412], [2.781, 4.42, 11.123], [3.89, 0.569, 0.316], [14.919, 5.208, 5.119], [7.343, 4.07, 6.114], [2.352, 7.98, 12.013], [0.15, 14.077, 1.246], [9.849, 1.867, 0.445], [6.641, 11.965, 2.751], [4.156, 6.62, 0.147], [4.975, 11.518, 0.595], [14.061, 7.77, 1.788], [7.358, 12.873, 10.559], [9.419, 10.411, 3.912], [3.689, 2.866, 3.903], [3.139, 9.931, 2.21], [1.12, 10.586, 0.38], [6.401, 5.371, 2.05], [5.653, 7.203, 11.797], [8.663, 9.909, 8.49], [5.155, 7.083, 8.471], [3.89, 3.641, 15.131], [11.153, 7.181, 7.221], [0.991, 15.054, 9.556], [14.77, 2.483, 12.764], [4.348, 0.619, 9.967], [9.431, 8.964, 12.402], [4.88, 10.051, 8.623], [15.003, 10.599, 8.13], [1.417, 6.355, 8.283], [7.192, 0.69, 10.485], [5.756, 14.36, 3.934], [15.053, 11.284, 3.896], [10.013, 11.844, 1.403], [12.942, 3.693, 1.233], [13.974, 5.583, 7.793], [11.419, 10.176, 8.688], [2.126, 14.476, 13.794], [4.237, 6.943, 5.716], [10.229, 3.093, 9.205], [7.611, 0.498, 1.374], [6.316, 14.552, 14.361], [9.963, 0.187, 12.111], [6.099, 1.624, 6.466], [14.688, 9.828, 12.274], [12.455, 11.595, 12.592], [1.655, 4.127, 2.444], [7.506, 7.849, 2.753], [0.044, 2.377, 8.965], [8.565, 4.71, 14.661], [3.187, 11.803, 5.603], [10.685, 3.609, 13.14], [1.163, 6.398, 13.91], [11.878, 14.943, 0.526], [2.451, 6.848, 2.361], [11.03, 1.468, 4.174], [10.086, 6.738, 0.911], [1.661, 8.832, 7.009], [11.446, 7.702, 13.912], [7.453, 3.722, 9.691], [9.398, 14.523, 4.866], [12.407, 5.4, 3.934], [8.329, 6.563, 11.123], [3.065, 13.782, 3.65], [5.086, 3.761, 12.651], [11.07, 12.301, 6.76], [5.549, 9.052, 4.491]]}}, "run_times": ["melt and quench on a learned NEP in LAMMPS, and an anneal on PET-MAD-S 1.6, 6 runs (100 atoms): 662 to 1,241 s each on 4 vCPUs (AMD EPYC, Intel Xeon).", "r²SCAN+rVV10 relaxation in VASP, 6 runs (100 atoms): 505 to 3,988 s each on 16 vCPUs (AMD EPYC, Intel Xeon).", "a step, with no result, 4 runs: 94 to 13,613 s each on 16 vCPUs (AMD EPYC, Intel Xeon).", "r²SCAN+rVV10 elastic constants in VASP, 6 runs (100 atoms): 1,492 to 2,613 s each on 16 vCPUs (AMD EPYC, Intel Xeon).", "HSE06 levels in VASP, 4 runs (100 atoms): 228 to 291 s each on 16 vCPUs (AMD EPYC).", "r²SCAN optical spectrum in VASP, 4 runs (100 atoms): 650 to 1,007 s each on 16 vCPUs (AMD EPYC, Intel Xeon)."]}